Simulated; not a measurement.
{"material": "HfGe on AlGaSb₂(001)", "family": "metallic compounds on III–V and II–VI semiconductors", "design": {"semiconductor": "AlGaSb2", "face": "(001)", "contact": "HfGe"}, "name": "HfGe on AlGaSb₂(001)", "semiconductor": "AlGaSb2", "semiconductor_face": "(001)", "contact": "HfGe", "contact_structure": "FeB type", "contact_space_group": "Pnma", "spin": "none, so any magnetic order is left out", "terminating_element": null, "segregated_element": null, "method": "Periodic cells of alternating semiconductor and contact, each with two interfaces and its own orientation of the contact, which takes the strain. The learned potential PET-MAD chose each cell's endings and arrangement. Our DFT code then relaxed all but the semiconductor's middle in r²SCAN (with that build's own PAW datasets, at 480 eV). That build's own runs of the bulk crystals set its energies and levels against tables of the crystals' lattices, energies of formation and HSE06 band edges. Those tables and the comparison with measurements were made beforehand, with older builds of our DFT code. A barrier joins r²SCAN's Fermi level to the bulk's HSE06 band edges through the electrostatic potential in that middle, with spin–orbit coupling in the valence edge. It and the interface energy are means of the cell's two interfaces. The interface energy is against the bulk semiconductor and the strained contact, whose strain energy is the learned potential's, at the chemical potentials given, which are in the middle of any range that is left free, and against the pure element for any added atoms. That with no reservoir has each cell at the potentials that favour it least, of those that the two crystals allow with the difference between the two mixed elements held as given. A relaxation has settled once its forces are under 0.12 eV/Å and the next step promises under 0.03 eV, or once they are under 0.35 eV/Å and two steps have gained under 0.03 eV.", "check_against_measurements": {"summary": "This method failed its comparison with measurements on such contacts. Against 47 published barriers of cleanly laid contacts on III–V crystals, nearly all pure metals and two on an antimony-covered face, it was 0.30 eV off (root mean square), and 0.19 eV too low on average. The difference between two contacts on one crystal was 0.22 eV off, which is worse than the 0.17 eV of predicting none, though the difference between two semiconductors under one metal did beat that. These compounds, the ordered alloys and interface energies are unchecked. So these values are this method's, and aren't known to be a real contact's.", "properties": {}}, "notes": ["every interface is clean and at 0 K; the search lets the outer 3 to 4 Å of each crystal mix, which for a reactive metal can take up most or all of the contact, as that may be only 11 Å thick", "the search is short and can miss the lowest arrangement, and the barriers have no image lowering or band bending", "the k-mesh is shifted to leave out the zone's centre, so states at a band's very edge aren't sampled; a negative barrier means that the Fermi level lies in the band, and its size is rough", "VASP supplied the band edges' small steps from the k-mesh to the true extrema, and the spin–orbit shift", "the two mixed elements' chemical potentials differ as the energies of formation of AlSb and GaSb do, or as nearly as the contact allows", "AlGaSb₂ is an ordered crystal, which stands for the alloy with equal parts", "a parent compound's calculated gap is 0.2 to 0.4 eV too narrow, so this crystal's is probably narrower than the real alloy's"], "caution": "Some of these results are doubtful; see the notes after them.", "electron_barrier_eV": 0.44, "hole_barrier_eV": 0.41, "hse06_band_gap_eV": 0.85, "interface_energy_J_per_m2": 0.86, "interface_energy_with_no_reservoir_J_per_m2": 1.23, "values_are": "means over the cells", "cells_without_a_result": 0, "barrier_standard_error_eV": 0.1, "barrier_standard_error_is": "from the 0.14 eV by which such a contact's cells usually scatter", "chemical_potentials_against_the_elements_eV": {"Al": -0.3, "Ga": -0.23, "Sb": -0.23, "Hf": -0.69, "Ge": -0.69}, "cells": [{"contact_face": "(011)", "contact_strains_percent": [4.2, -1.1], "area_angstrom2": 95.0, "formula": "Al20Ga21Ge32Hf40Sb46", "electron_barrier_eV": 0.43, "hole_barrier_eV": 0.42, "interface_energy_J_per_m2": 0.76, "rough_electron_barriers_at_the_semiconductors_upper_and_lower_faces_from_the_field_in_its_middle_eV": [0.61, 0.24], "k_mesh": [4, 4, 1], "largest_force_eV_per_angstrom": 0.107, "relaxation_settled": true, "thickest_mixed_layer_angstrom": 0.0, "contact_atoms": 72, "contact_atoms_over_3.6_angstrom_from_the_semiconductors": 52, "structure_from_the_learned_potential": {"lattice_angstrom": [[4.358, 8.716, 0.0], [-8.716, 4.358, 0.0], [-1.632, -3.434, 40.927]], "species": ["Hf", "Hf", "Hf", "Hf", "Ge", "Ge", "Ge", "Ge", "Ge", "Ge", "Ge", "Ge", "Hf", "Hf", "Hf", "Hf", "Hf", "Hf", "Hf", "Hf", "Ga", "Sb", "Sb", "Sb", "Sb", "Sb", "Al", "Al", "Al", "Al", "Al", "Sb", "Sb", "Sb", "Sb", "Sb", "Ga", "Ga", "Ga", "Ga", "Ga", "Sb", "Sb", "Sb", "Sb", "Sb", "Al", "Al", "Al", "Al", "Al", "Sb", "Sb", "Sb", "Sb", "Sb", "Ga", "Ga", "Ga", "Ga", "Ga", "Sb", "Sb", "Sb", "Sb", "Sb", "Al", "Al", "Al", "Al", "Al", "Sb", "Sb", "Sb", "Sb", "Sb", "Ga", "Ga", "Ga", "Ga", "Ga", "Sb", "Sb", "Sb", "Sb", "Sb", "Al", "Al", "Al", "Al", "Al", "Sb", "Sb", "Sb", "Sb", "Sb", "Ga", "Ga", "Ga", "Ga", "Ga", "Sb", "Sb", "Sb", "Sb", "Sb", "Sb", "Hf", "Hf", "Hf", "Hf", "Hf", "Hf", "Hf", "Hf", "Ge", "Ge", "Ge", "Ge", "Ge", "Ge", "Ge", "Ge", "Hf", "Hf", "Hf", "Hf", "Hf", "Hf", "Hf", "Hf", "Ge", "Ge", "Ge", "Ge", "Ge", "Ge", "Ge", "Ge", "Hf", "Hf", "Hf", "Hf", "Hf", "Hf", "Hf", "Hf", "Ge", "Ge", "Ge", "Ge", "Ge", "Ge", "Ge", "Ge", "Hf", "Hf", "Hf", "Hf"], "cartesian_positions_angstrom": [[-4.756, 6.241, -17.064], [0.296, 1.786, -17.035], [-1.826, 8.263, -16.998], [1.682, 8.446, -16.962], [-0.396, 10.508, -16.236], [-2.22, 5.405, -16.22], [1.96, 3.898, -16.195], [-4.49, 12.013, -16.21], [-6.54, 4.683, -15.687], [-4.139, 8.488, -15.566], [-2.033, 2.043, -15.388], [-0.007, 6.81, -15.334], [2.577, 6.133, -14.706], [-0.297, 4.065, -14.701], [-4.074, 3.983, -14.711], [-2.665, 10.678, -14.704], [0.357, 9.124, -14.144], [-0.152, 0.59, -14.122], [-5.967, 6.738, -14.05], [-2.642, 6.835, -14.014], [-4.406, 8.969, -13.05], [-6.37, 4.097, -12.568], [-2.16, 4.336, -12.424], [1.557, 4.486, -12.321], [-1.754, 8.992, -12.169], [2.308, 8.522, -12.163], [-6.556, 6.45, -10.991], [-2.19, 6.545, -10.843], [-2.198, 2.169, -10.801], [2.132, 6.472, -10.564], [-2.131, 11.085, -10.536], [-4.405, 6.558, -9.348], [0.028, 2.157, -9.323], [-0.094, 6.541, -9.173], [-4.361, 10.852, -9.141], [-4.275, 2.229, -9.133], [-4.347, 4.446, -7.681], [-4.357, 8.646, -7.673], [-0.008, 0.028, -7.692], [-0.002, 4.314, -7.703], [-0.005, 8.727, -7.658], [-6.537, 4.358, -6.152], [2.179, 4.358, -6.152], [2.179, 8.716, -6.152], [-2.179, 4.358, -6.152], [-2.179, 8.716, -6.152], [-2.179, 10.896, -4.608], [-6.537, 6.537, -4.608], [2.179, 6.537, -4.608], [-2.179, 2.179, -4.608], [-2.179, 6.537, -4.608], [-4.358, 2.179, -3.064], [-4.358, 6.537, -3.064], [-4.358, 10.896, -3.064], [-0.0, 2.179, -3.064], [-0.0, 6.537, -3.064], [-4.358, 4.358, -1.532], [-4.358, 8.716, -1.532], [0.0, 0.0, -1.532], [-0.0, 4.358, -1.532], [-0.0, 8.716, -1.532], [-6.537, 4.358, 0.0], [2.179, 4.358, 0.0], [2.179, 8.716, 0.0], [-2.179, 4.358, 0.0], [-2.179, 8.716, 0.0], [-2.179, 10.896, 1.544], [-6.537, 6.537, 1.544], [2.179, 6.537, 1.544], [-2.179, 2.179, 1.544], [-2.179, 6.537, 1.544], [-4.358, 2.179, 3.088], [-4.358, 6.537, 3.088], [-4.358, 10.896, 3.088], [-0.0, 2.179, 3.088], [-0.0, 6.537, 3.088], [-4.358, 4.358, 4.62], [-4.358, 8.716, 4.62], [0.0, 0.0, 4.62], [-0.0, 4.358, 4.62], [-0.0, 8.716, 4.62], [-6.537, 4.358, 6.152], [2.179, 4.358, 6.152], [2.179, 8.716, 6.152], [-2.179, 4.358, 6.152], [-2.179, 8.716, 6.152], [-2.353, 10.882, 7.715], [-6.448, 6.526, 7.692], [2.244, 6.557, 7.72], [-2.125, 2.16, 7.684], [-2.218, 6.551, 7.65], [-0.019, 10.82, 9.084], [-0.054, 6.698, 9.151], [0.088, 2.108, 9.234], [-4.425, 11.225, 9.372], [-4.306, 6.658, 9.297], [0.115, 4.453, 10.455], [-4.235, 4.294, 10.475], [-4.529, 8.964, 10.76], [-0.078, 8.803, 10.824], [0.051, 1.383, 11.807], [-2.049, 3.777, 12.039], [2.158, 8.277, 12.181], [-2.339, 9.857, 12.235], [-6.004, 4.393, 12.376], [1.949, 4.502, 12.463], [-2.137, 6.584, 12.689], [-0.28, 8.485, 13.908], [-4.209, 8.3, 13.92], [-1.696, 1.782, 14.018], [-7.059, 6.34, 14.079], [-3.926, 4.769, 14.58], [2.56, 6.781, 14.611], [-0.324, 4.865, 14.627], [-2.421, 11.386, 14.678], [0.108, 10.713, 15.291], [-0.121, 0.163, 15.377], [-2.341, 6.89, 15.446], [-6.548, 8.489, 15.584], [-4.206, 9.891, 16.092], [0.351, 7.059, 16.108], [-2.074, 3.385, 16.122], [-6.197, 4.896, 16.166], [-1.638, 9.125, 16.898], [1.909, 9.224, 16.925], [-4.641, 7.044, 16.932], [0.431, 2.511, 16.962], [-1.557, 5.509, 17.712], [-3.751, 12.032, 17.74], [-4.519, 3.433, 17.699], [2.035, 5.662, 17.774], [-4.168, 9.185, 18.566], [-2.006, 2.655, 18.578], [-0.038, 7.661, 18.569], [-6.57, 5.478, 18.599], [0.293, 4.12, 19.192], [-1.896, 10.642, 19.168], [-3.859, 5.652, 19.172], [2.671, 7.891, 19.189], [0.61, 9.867, 20.035], [-5.902, 7.684, 20.061], [-2.333, 7.796, 20.032], [-0.148, 1.299, 20.064], [0.737, 6.296, 20.794], [-5.786, 4.07, 20.791], [-2.194, 4.216, 20.804], [-4.395, 10.771, 20.775], [-1.869, 9.96, 21.629], [0.315, 3.464, 21.684], [2.285, 8.45, 21.66], [-4.255, 6.19, 21.656], [-6.147, 9.282, 22.249], [-3.919, 2.704, 22.267], [-1.556, 6.427, 22.26], [-8.074, 4.255, 22.261], [-1.394, 1.932, 23.173], [-3.643, 8.448, 23.031], [-0.024, 8.562, 23.116], [-6.55, 6.419, 23.118]]}, "structure_relaxed_in_r2scan": {"lattice_angstrom": [[4.358, 8.716, 0.0], [-8.716, 4.358, 0.0], [-1.589, -3.417, 40.973]], "species": ["Hf", "Hf", "Hf", "Hf", "Ge", "Ge", "Ge", "Ge", "Ge", "Ge", "Ge", "Ge", "Hf", "Hf", "Hf", "Hf", "Hf", "Hf", "Hf", "Hf", "Ga", "Sb", "Sb", "Sb", "Sb", "Sb", "Al", "Al", "Al", "Al", "Al", "Sb", "Sb", "Sb", "Sb", "Sb", "Ga", "Ga", "Ga", "Ga", "Ga", "Sb", "Sb", "Sb", "Sb", "Sb", "Al", "Al", "Al", "Al", "Al", "Sb", "Sb", "Sb", "Sb", "Sb", "Ga", "Ga", "Ga", "Ga", "Ga", "Sb", "Sb", "Sb", "Sb", "Sb", "Al", "Al", "Al", "Al", "Al", "Sb", "Sb", "Sb", "Sb", "Sb", "Ga", "Ga", "Ga", "Ga", "Ga", "Sb", "Sb", "Sb", "Sb", "Sb", "Al", "Al", "Al", "Al", "Al", "Sb", "Sb", "Sb", "Sb", "Sb", "Ga", "Ga", "Ga", "Ga", "Ga", "Sb", "Sb", "Sb", "Sb", "Sb", "Sb", "Hf", "Hf", "Hf", "Hf", "Hf", "Hf", "Hf", "Hf", "Ge", "Ge", "Ge", "Ge", "Ge", "Ge", "Ge", "Ge", "Hf", "Hf", "Hf", "Hf", "Hf", "Hf", "Hf", "Hf", "Ge", "Ge", "Ge", "Ge", "Ge", "Ge", "Ge", "Ge", "Hf", "Hf", "Hf", "Hf", "Hf", "Hf", "Hf", "Hf", "Ge", "Ge", "Ge", "Ge", "Ge", "Ge", "Ge", "Ge", "Hf", "Hf", "Hf", "Hf"], "cartesian_positions_angstrom": [[-4.785, 6.233, -17.054], [0.267, 1.77, -17.056], [-1.848, 8.263, -17.003], [1.683, 8.445, -16.987], [-0.399, 10.494, -16.183], [-2.248, 5.407, -16.196], [1.912, 3.882, -16.186], [-4.48, 12.01, -16.173], [-6.559, 4.676, -15.684], [-4.165, 8.527, -15.553], [-2.027, 2.023, -15.4], [-0.029, 6.813, -15.343], [2.566, 6.095, -14.679], [-0.335, 4.071, -14.678], [-4.111, 3.998, -14.715], [-2.655, 10.693, -14.632], [0.435, 9.094, -14.109], [-0.155, 0.604, -14.119], [-5.938, 6.757, -14.06], [-2.662, 6.862, -14.002], [-4.399, 8.945, -13.028], [-6.366, 4.167, -12.576], [-2.23, 4.346, -12.423], [1.495, 4.461, -12.347], [-1.625, 8.955, -12.177], [2.378, 8.542, -12.113], [-6.541, 6.494, -10.979], [-2.209, 6.562, -10.844], [-2.192, 2.19, -10.778], [2.131, 6.434, -10.6], [-2.13, 11.067, -10.592], [-4.406, 6.564, -9.317], [0.04, 2.16, -9.305], [-0.092, 6.535, -9.182], [-4.357, 10.84, -9.166], [-4.295, 2.221, -9.135], [-4.349, 4.429, -7.679], [-4.354, 8.663, -7.666], [-0.007, 0.011, -7.698], [-0.0, 4.32, -7.698], [-0.003, 8.718, -7.662], [-6.537, 4.358, -6.152], [2.179, 4.358, -6.152], [2.179, 8.716, -6.152], [-2.179, 4.358, -6.152], [-2.179, 8.716, -6.152], [-2.179, 10.896, -4.608], [-6.537, 6.537, -4.608], [2.179, 6.537, -4.608], [-2.179, 2.179, -4.608], [-2.179, 6.537, -4.608], [-4.358, 2.179, -3.064], [-4.358, 6.537, -3.064], [-4.358, 10.896, -3.064], [0.0, 2.179, -3.064], [0.0, 6.537, -3.064], [-4.358, 4.358, -1.532], [-4.358, 8.716, -1.532], [0.0, 0.0, -1.532], [0.0, 4.358, -1.532], [0.0, 8.716, -1.532], [-6.537, 4.358, 0.0], [2.179, 4.358, 0.0], [2.179, 8.716, 0.0], [-2.179, 4.358, 0.0], [-2.179, 8.716, 0.0], [-2.179, 10.896, 1.544], [-6.537, 6.537, 1.544], [2.179, 6.537, 1.544], [-2.179, 2.179, 1.544], [-2.179, 6.537, 1.544], [-4.358, 2.179, 3.088], [-4.358, 6.537, 3.088], [-4.358, 10.896, 3.088], [0.0, 2.179, 3.088], [0.0, 6.537, 3.088], [-4.358, 4.358, 4.62], [-4.358, 8.716, 4.62], [0.0, 0.0, 4.62], [0.0, 4.358, 4.62], [0.0, 8.716, 4.62], [-6.537, 4.358, 6.152], [2.179, 4.358, 6.152], [2.179, 8.716, 6.152], [-2.179, 4.358, 6.152], [-2.179, 8.716, 6.152], [-2.351, 10.882, 7.718], [-6.453, 6.523, 7.702], [2.248, 6.553, 7.72], [-2.124, 2.162, 7.682], [-2.222, 6.549, 7.648], [-0.017, 10.83, 9.08], [-0.058, 6.687, 9.144], [0.082, 2.122, 9.241], [-4.425, 11.203, 9.376], [-4.3, 6.659, 9.298], [0.151, 4.464, 10.482], [-4.194, 4.302, 10.478], [-4.504, 8.943, 10.798], [-0.13, 8.802, 10.79], [-0.006, 1.322, 11.796], [-2.013, 3.729, 12.018], [2.065, 8.316, 12.18], [-2.329, 9.91, 12.182], [-5.932, 4.406, 12.401], [1.92, 4.524, 12.539], [-2.146, 6.582, 12.698], [-0.352, 8.502, 13.922], [-4.209, 8.335, 13.892], [-1.686, 1.78, 14.019], [-7.106, 6.337, 14.05], [-3.931, 4.774, 14.594], [2.584, 6.791, 14.591], [-0.359, 4.877, 14.612], [-2.423, 11.379, 14.65], [0.096, 10.703, 15.344], [-0.128, 0.152, 15.384], [-2.385, 6.915, 15.449], [-6.539, 8.502, 15.554], [-4.212, 9.875, 16.086], [0.354, 7.064, 16.081], [-2.096, 3.383, 16.111], [-6.218, 4.903, 16.12], [-1.649, 9.126, 16.936], [1.907, 9.223, 16.937], [-4.666, 7.049, 16.954], [0.43, 2.538, 16.924], [-1.573, 5.532, 17.685], [-3.768, 12.013, 17.731], [-4.528, 3.45, 17.7], [2.031, 5.646, 17.756], [-4.155, 9.191, 18.594], [-2.012, 2.659, 18.597], [-0.031, 7.661, 18.572], [-6.585, 5.47, 18.588], [0.271, 4.115, 19.176], [-1.892, 10.65, 19.188], [-3.861, 5.664, 19.178], [2.668, 7.875, 19.202], [0.611, 9.875, 20.062], [-5.921, 7.688, 20.065], [-2.317, 7.798, 20.079], [-0.147, 1.283, 20.08], [0.732, 6.298, 20.802], [-5.789, 4.093, 20.806], [-2.195, 4.214, 20.821], [-4.381, 10.768, 20.812], [-1.85, 9.97, 21.683], [0.312, 3.463, 21.712], [2.281, 8.446, 21.697], [-4.252, 6.198, 21.691], [-6.146, 9.271, 22.281], [-3.917, 2.705, 22.302], [-1.555, 6.428, 22.307], [-8.074, 4.271, 22.302], [-1.392, 1.943, 23.224], [-3.613, 8.442, 23.092], [-0.006, 8.565, 23.19], [-6.535, 6.444, 23.182]]}}, {"contact_face": "(010)", "contact_strains_percent": [5.3, -2.9], "area_angstrom2": 114.0, "formula": "Al24Ga26Ge45Hf48Sb48", "electron_barrier_eV": 0.45, "hole_barrier_eV": 0.4, "interface_energy_J_per_m2": 0.95, "rough_electron_barriers_at_the_semiconductors_upper_and_lower_faces_from_the_field_in_its_middle_eV": [0.39, 0.5], "k_mesh": [4, 2, 1], "largest_force_eV_per_angstrom": 0.083, "relaxation_settled": true, "thickest_mixed_layer_angstrom": 0.0, "contact_atoms": 93, "contact_atoms_over_3.6_angstrom_from_the_semiconductors": 61, "structure_from_the_learned_potential": {"lattice_angstrom": [[8.716, 0.0, 0.0], [0.0, 13.075, 0.0], [3.183, -5.002, 40.165]], "species": ["Ge", "Ge", "Hf", "Ge", "Hf", "Ge", "Ge", "Hf", "Hf", "Hf", "Ge", "Hf", "Hf", "Hf", "Hf", "Hf", "Ge", "Ge", "Hf", "Ge", "Ge", "Hf", "Ga", "Ge", "Ga", "Ga", "Ga", "Sb", "Sb", "Sb", "Sb", "Sb", "Sb", "Al", "Al", "Al", "Al", "Al", "Al", "Sb", "Sb", "Sb", "Sb", "Sb", "Sb", "Ga", "Ga", "Ga", "Ga", "Ga", "Ga", "Sb", "Sb", "Sb", "Sb", "Sb", "Sb", "Al", "Al", "Al", "Al", "Al", "Al", "Sb", "Sb", "Sb", "Sb", "Sb", "Sb", "Ga", "Ga", "Ga", "Ga", "Ga", "Ga", "Sb", "Sb", "Sb", "Sb", "Sb", "Sb", "Al", "Al", "Al", "Al", "Al", "Al", "Sb", "Sb", "Sb", "Sb", "Sb", "Sb", "Ga", "Ga", "Ga", "Ga", "Ga", "Ga", "Sb", "Sb", "Sb", "Sb", "Sb", "Sb", "Al", "Al", "Al", "Al", "Al", "Al", "Sb", "Sb", "Sb", "Sb", "Sb", "Sb", "Ga", "Ga", "Ga", "Ga", "Ge", "Ge", "Ge", "Ge", "Hf", "Hf", "Hf", "Hf", "Hf", "Hf", "Hf", "Ge", "Ge", "Hf", "Hf", "Hf", "Hf", "Hf", "Ge", "Ge", "Ge", "Ge", "Ge", "Ge", "Ge", "Ge", "Ge", "Ge", "Hf", "Hf", "Hf", "Hf", "Hf", "Hf", "Hf", "Hf", "Hf", "Hf", "Hf", "Hf", "Ge", "Ge", "Ge", "Ge", "Ge", "Ge", "Ge", "Ge", "Ge", "Ge", "Ge", "Ge", "Hf", "Hf", "Hf", "Hf", "Hf", "Hf", "Hf", "Hf", "Hf", "Hf", "Hf", "Hf", "Ge", "Ge", "Ge", "Ge", "Ge", "Ge"], "cartesian_positions_angstrom": [[4.846, 11.008, -16.947], [4.331, 5.308, -16.92], [7.794, 11.398, -16.925], [1.353, 9.676, -16.894], [4.906, 2.672, -16.876], [1.922, 2.257, -16.874], [7.242, 0.979, -16.851], [2.645, 12.538, -16.863], [2.029, 7.042, -16.856], [5.572, 8.161, -16.862], [7.804, 6.728, -16.826], [8.493, 3.855, -16.777], [5.536, 12.916, -15.099], [2.616, 4.263, -15.096], [3.329, 9.692, -15.093], [6.295, 5.326, -15.039], [6.177, 10.158, -14.935], [0.969, 11.276, -14.89], [0.452, 0.91, -14.888], [3.981, 6.851, -14.878], [3.334, 1.543, -14.862], [8.547, 8.676, -14.85], [6.728, 2.514, -14.82], [0.422, 5.953, -14.808], [3.222, 12.25, -13.754], [0.076, 3.556, -13.628], [4.809, 8.601, -13.159], [1.922, 8.781, -12.497], [6.674, 13.065, -12.476], [6.496, 4.342, -12.298], [2.392, 4.341, -12.256], [7.187, 8.636, -12.158], [1.358, 0.116, -12.114], [2.229, 6.603, -10.87], [6.485, 2.108, -10.843], [6.628, 10.922, -10.806], [1.955, 10.889, -10.806], [6.726, 6.467, -10.673], [2.14, 2.233, -10.673], [4.304, 10.911, -9.406], [4.42, 6.572, -9.3], [4.356, 2.133, -9.222], [8.635, 2.216, -9.208], [0.155, 6.514, -9.158], [8.659, 10.897, -9.092], [-0.003, 0.049, -7.667], [8.72, 4.347, -7.651], [8.714, 8.694, -7.648], [4.355, -0.059, -7.72], [4.359, 4.371, -7.733], [4.357, 8.763, -7.75], [6.537, 13.075, -6.152], [6.537, 4.358, -6.152], [6.537, 8.716, -6.152], [2.179, 0.0, -6.152], [2.179, 4.358, -6.152], [2.179, 8.716, -6.152], [6.537, 10.896, -4.608], [6.537, 2.179, -4.608], [6.537, 6.537, -4.608], [2.179, 10.896, -4.608], [2.179, 2.179, -4.608], [2.179, 6.537, -4.608], [0.0, 10.896, -3.064], [8.716, 2.179, -3.064], [8.716, 6.537, -3.064], [4.358, 10.896, -3.064], [4.358, 2.179, -3.064], [4.358, 6.537, -3.064], [0.0, 0.0, -1.532], [8.716, 4.358, -1.532], [8.716, 8.716, -1.532], [4.358, 0.0, -1.532], [4.358, 4.358, -1.532], [4.358, 8.716, -1.532], [6.537, 13.075, 0.0], [6.537, 4.358, 0.0], [6.537, 8.716, 0.0], [2.179, 0.0, 0.0], [2.179, 4.358, 0.0], [2.179, 8.716, 0.0], [6.537, 10.896, 1.544], [6.537, 2.179, 1.544], [6.537, 6.537, 1.544], [2.179, 10.896, 1.544], [2.179, 2.179, 1.544], [2.179, 6.537, 1.544], [0.0, 10.896, 3.088], [8.716, 2.179, 3.088], [8.716, 6.537, 3.088], [4.358, 10.896, 3.088], [4.358, 2.179, 3.088], [4.358, 6.537, 3.088], [0.0, 0.0, 4.62], [8.716, 4.358, 4.62], [8.716, 8.716, 4.62], [4.358, 0.0, 4.62], [4.358, 4.358, 4.62], [4.358, 8.716, 4.62], [6.537, 13.075, 6.152], [6.537, 4.358, 6.152], [6.537, 8.716, 6.152], [2.179, 0.0, 6.152], [2.179, 4.358, 6.152], [2.179, 8.716, 6.152], [6.315, 10.899, 7.697], [6.695, 2.178, 7.684], [6.672, 6.525, 7.704], [1.9, 10.88, 7.647], [2.393, 2.2, 7.697], [2.186, 6.535, 7.717], [8.451, 10.32, 9.161], [0.22, 2.245, 9.171], [4.582, 2.366, 9.213], [4.018, 11.216, 9.178], [0.072, 7.179, 9.317], [4.439, 6.412, 9.402], [3.722, 8.872, 10.463], [0.777, 12.988, 10.509], [4.503, 4.65, 11.541], [8.057, 5.799, 11.578], [5.437, 10.351, 11.739], [1.599, 9.212, 11.762], [7.317, 0.411, 11.791], [2.398, 1.542, 11.785], [2.239, 6.559, 11.748], [5.129, 1.989, 11.956], [3.011, 11.835, 11.958], [8.171, 10.873, 11.975], [5.915, 7.528, 11.94], [0.088, 3.002, 11.974], [6.54, 4.704, 13.594], [0.789, 5.108, 13.585], [4.22, 6.391, 13.623], [2.948, 3.555, 13.675], [3.704, 9.066, 13.711], [0.106, 7.907, 13.714], [0.712, 0.338, 13.78], [5.843, 12.242, 13.794], [6.642, 9.413, 13.776], [3.654, 0.662, 13.814], [7.126, 2.047, 13.808], [1.398, 10.787, 13.849], [7.482, 0.272, 15.697], [1.706, 8.981, 15.653], [4.594, 4.658, 15.578], [2.228, 1.672, 15.677], [5.149, 10.35, 15.686], [8.046, 5.991, 15.581], [8.126, 10.731, 15.704], [2.294, 6.361, 15.599], [5.183, 2.031, 15.679], [2.991, 11.879, 15.735], [5.862, 7.499, 15.631], [0.079, 3.204, 15.628], [0.731, 0.345, 17.594], [3.64, 9.044, 17.578], [6.539, 4.712, 17.527], [5.866, 12.259, 17.588], [0.057, 7.888, 17.532], [2.968, 3.571, 17.533], [6.609, 9.396, 17.568], [0.79, 5.073, 17.528], [3.703, 0.707, 17.588], [1.357, 10.791, 17.601], [4.246, 6.422, 17.527], [7.175, 2.095, 17.549], [7.484, 0.278, 19.488], [1.659, 8.99, 19.454], [4.576, 4.642, 19.441], [2.248, 1.678, 19.467], [5.142, 10.372, 19.478], [8.04, 6.017, 19.452], [8.109, 10.732, 19.488], [2.289, 6.373, 19.44], [5.207, 2.023, 19.464], [2.977, 11.893, 19.489], [5.867, 7.522, 19.446], [0.068, 3.177, 19.445], [0.762, 0.358, 21.371], [3.625, 9.05, 21.348], [6.521, 4.69, 21.346], [5.85, 12.261, 21.387], [0.066, 7.918, 21.364], [2.963, 3.555, 21.355], [6.598, 9.406, 21.374], [0.786, 5.042, 21.349], [3.69, 0.708, 21.4], [1.371, 10.805, 21.407], [4.251, 6.44, 21.348], [7.166, 2.082, 21.36]]}, "structure_relaxed_in_r2scan": {"lattice_angstrom": [[8.716, 0.0, 0.0], [0.0, 13.075, 0.0], [3.196, -4.995, 40.243]], "species": ["Ge", "Ge", "Hf", "Ge", "Hf", "Ge", "Ge", "Hf", "Hf", "Hf", "Ge", "Hf", "Hf", "Hf", "Hf", "Hf", "Ge", "Ge", "Hf", "Ge", "Ge", "Hf", "Ga", "Ge", "Ga", "Ga", "Ga", "Sb", "Sb", "Sb", "Sb", "Sb", "Sb", "Al", "Al", "Al", "Al", "Al", "Al", "Sb", "Sb", "Sb", "Sb", "Sb", "Sb", "Ga", "Ga", "Ga", "Ga", "Ga", "Ga", "Sb", "Sb", "Sb", "Sb", "Sb", "Sb", "Al", "Al", "Al", "Al", "Al", "Al", "Sb", "Sb", "Sb", "Sb", "Sb", "Sb", "Ga", "Ga", "Ga", "Ga", "Ga", "Ga", "Sb", "Sb", "Sb", "Sb", "Sb", "Sb", "Al", "Al", "Al", "Al", "Al", "Al", "Sb", "Sb", "Sb", "Sb", "Sb", "Sb", "Ga", "Ga", "Ga", "Ga", "Ga", "Ga", "Sb", "Sb", "Sb", "Sb", "Sb", "Sb", "Al", "Al", "Al", "Al", "Al", "Al", "Sb", "Sb", "Sb", "Sb", "Sb", "Sb", "Ga", "Ga", "Ga", "Ga", "Ge", "Ge", "Ge", "Ge", "Hf", "Hf", "Hf", "Hf", "Hf", "Hf", "Hf", "Ge", "Ge", "Hf", "Hf", "Hf", "Hf", "Hf", "Ge", "Ge", "Ge", "Ge", "Ge", "Ge", "Ge", "Ge", "Ge", "Ge", "Hf", "Hf", "Hf", "Hf", "Hf", "Hf", "Hf", "Hf", "Hf", "Hf", "Hf", "Hf", "Ge", "Ge", "Ge", "Ge", "Ge", "Ge", "Ge", "Ge", "Ge", "Ge", "Ge", "Ge", "Hf", "Hf", "Hf", "Hf", "Hf", "Hf", "Hf", "Hf", "Hf", "Hf", "Hf", "Hf", "Ge", "Ge", "Ge", "Ge", "Ge", "Ge"], "cartesian_positions_angstrom": [[4.834, 11.012, -16.938], [4.316, 5.303, -16.933], [7.785, 11.409, -16.925], [1.348, 9.7, -16.906], [4.894, 2.663, -16.878], [1.913, 2.282, -16.902], [7.24, 0.984, -16.854], [2.635, 12.535, -16.896], [2.012, 7.065, -16.864], [5.554, 8.172, -16.927], [7.776, 6.737, -16.82], [8.485, 3.86, -16.807], [5.552, 12.922, -15.088], [2.621, 4.258, -15.095], [3.302, 9.665, -15.099], [6.272, 5.312, -15.045], [6.172, 10.16, -14.94], [0.962, 11.286, -14.884], [0.456, 0.948, -14.937], [3.982, 6.857, -14.905], [3.313, 1.532, -14.903], [8.568, 8.683, -14.819], [6.721, 2.523, -14.842], [0.408, 5.953, -14.826], [3.235, 12.234, -13.762], [0.071, 3.559, -13.668], [4.806, 8.546, -13.19], [1.94, 8.784, -12.495], [6.621, 13.062, -12.454], [6.514, 4.364, -12.297], [2.403, 4.32, -12.265], [7.156, 8.64, -12.145], [1.354, 0.116, -12.148], [2.257, 6.604, -10.869], [6.498, 2.128, -10.83], [6.611, 10.925, -10.791], [1.959, 10.906, -10.815], [6.745, 6.465, -10.652], [2.142, 2.204, -10.681], [4.296, 10.908, -9.379], [4.433, 6.565, -9.277], [4.362, 2.142, -9.213], [8.647, 2.214, -9.198], [0.177, 6.516, -9.146], [8.662, 10.894, -9.098], [-0.002, 0.041, -7.662], [8.724, 4.346, -7.645], [8.716, 8.697, -7.644], [4.356, -0.052, -7.711], [4.361, 4.371, -7.717], [4.356, 8.757, -7.737], [6.537, 13.075, -6.152], [6.537, 4.358, -6.152], [6.537, 8.716, -6.152], [2.179, 0.0, -6.152], [2.179, 4.358, -6.152], [2.179, 8.716, -6.152], [6.537, 10.896, -4.608], [6.537, 2.179, -4.608], [6.537, 6.537, -4.608], [2.179, 10.896, -4.608], [2.179, 2.179, -4.608], [2.179, 6.537, -4.608], [0.0, 10.896, -3.064], [8.716, 2.179, -3.064], [8.716, 6.537, -3.064], [4.358, 10.896, -3.064], [4.358, 2.179, -3.064], [4.358, 6.537, -3.064], [0.0, 0.0, -1.532], [8.716, 4.358, -1.532], [8.716, 8.716, -1.532], [4.358, 0.0, -1.532], [4.358, 4.358, -1.532], [4.358, 8.716, -1.532], [6.537, 13.075, 0.0], [6.537, 4.358, 0.0], [6.537, 8.716, 0.0], [2.179, 0.0, 0.0], [2.179, 4.358, 0.0], [2.179, 8.716, 0.0], [6.537, 10.896, 1.544], [6.537, 2.179, 1.544], [6.537, 6.537, 1.544], [2.179, 10.896, 1.544], [2.179, 2.179, 1.544], [2.179, 6.537, 1.544], [0.0, 10.896, 3.088], [8.716, 2.179, 3.088], [8.716, 6.537, 3.088], [4.358, 10.896, 3.088], [4.358, 2.179, 3.088], [4.358, 6.537, 3.088], [0.0, 0.0, 4.62], [8.716, 4.358, 4.62], [8.716, 8.716, 4.62], [4.358, 0.0, 4.62], [4.358, 4.358, 4.62], [4.358, 8.716, 4.62], [6.537, 13.075, 6.152], [6.537, 4.358, 6.152], [6.537, 8.716, 6.152], [2.179, 0.0, 6.152], [2.179, 4.358, 6.152], [2.179, 8.716, 6.152], [6.294, 10.892, 7.69], [6.707, 2.175, 7.692], [6.624, 6.534, 7.719], [1.901, 10.877, 7.643], [2.408, 2.197, 7.7], [2.13, 6.537, 7.722], [8.44, 10.346, 9.142], [0.235, 2.215, 9.172], [4.594, 2.409, 9.211], [4.017, 11.187, 9.175], [0.0, 7.176, 9.303], [4.358, 6.387, 9.424], [3.741, 8.871, 10.519], [0.8, 12.939, 10.509], [4.517, 4.656, 11.574], [8.128, 5.836, 11.629], [5.448, 10.355, 11.752], [1.565, 9.162, 11.709], [7.314, 0.427, 11.743], [2.403, 1.562, 11.793], [2.273, 6.539, 11.821], [5.126, 1.998, 11.957], [3.034, 11.83, 11.943], [8.2, 10.863, 11.96], [5.931, 7.522, 11.949], [0.11, 3.032, 11.928], [6.573, 4.701, 13.638], [0.814, 5.063, 13.619], [4.256, 6.384, 13.654], [2.986, 3.553, 13.701], [3.707, 9.063, 13.709], [0.137, 7.926, 13.721], [0.738, 0.332, 13.772], [5.886, 12.251, 13.768], [6.657, 9.408, 13.765], [3.671, 0.647, 13.792], [7.162, 2.049, 13.771], [1.429, 10.774, 13.833], [7.497, 0.288, 15.694], [1.713, 8.991, 15.671], [4.623, 4.646, 15.598], [2.234, 1.683, 15.678], [5.151, 10.369, 15.67], [8.063, 6.028, 15.586], [8.126, 10.732, 15.691], [2.305, 6.351, 15.607], [5.189, 1.997, 15.664], [2.984, 11.904, 15.734], [5.849, 7.514, 15.651], [0.07, 3.225, 15.654], [0.752, 0.347, 17.615], [3.654, 9.058, 17.587], [6.565, 4.716, 17.528], [5.884, 12.244, 17.606], [0.075, 7.89, 17.57], [2.984, 3.56, 17.566], [6.622, 9.404, 17.582], [0.808, 5.076, 17.55], [3.718, 0.71, 17.598], [1.359, 10.793, 17.618], [4.244, 6.427, 17.554], [7.176, 2.089, 17.572], [7.494, 0.289, 19.506], [1.672, 9.018, 19.497], [4.59, 4.655, 19.474], [2.247, 1.687, 19.511], [5.131, 10.372, 19.514], [8.037, 6.026, 19.492], [8.108, 10.738, 19.524], [2.286, 6.385, 19.461], [5.201, 2.029, 19.49], [2.974, 11.916, 19.51], [5.856, 7.529, 19.483], [0.071, 3.204, 19.473], [0.763, 0.385, 21.426], [3.632, 9.055, 21.411], [6.536, 4.704, 21.382], [5.882, 12.256, 21.421], [0.092, 7.918, 21.427], [2.979, 3.549, 21.424], [6.608, 9.405, 21.42], [0.799, 5.056, 21.406], [3.704, 0.706, 21.456], [1.374, 10.812, 21.458], [4.241, 6.433, 21.401], [7.16, 2.078, 21.404]]}}], "notes_on_the_results": {"notes": ["in cell 1 the two interfaces together are rich in the semiconductor's anions, as the search could choose among a face's endings and add atoms; a real contact with fewer to draw on could have another barrier", "the search could add or remove atoms at the chemical potentials given, as if from a reservoir, and the interface energy includes what that gained; had the two crystals been their only source, with pure elements left over or the alloy's proportions shifted, the same cells would give 1.23 J/m², or less if those elements reacted in turn", "along (001) this ordered alloy is a stack of pure planes, and the search tried only three of each face's four endings, so which parent compound's layer meets the contact, and a surplus of up to a plane, may come from that limit or from only a slight preference"]}, "run_times": ["structure search with the learned potential PET-MAD, 2 runs (159 to 191 atoms): 992 to 1,324 s each on 16 vCPUs (AMD EPYC).", "r²SCAN relaxation of a contact's cell in our DFT code, 2 runs (159 to 191 atoms): 177 to 195 s each on 32 vCPUs (AMD EPYC).", "r²SCAN single point of a contact's cell in our DFT code, 2 runs (159 to 191 atoms): 181 to 286 s each on 32 vCPUs (AMD EPYC).", "r²SCAN single point of the bulk semiconductor in our DFT code (4 atoms): 7 s on 16 vCPUs (Intel Xeon).", "r²SCAN single points of the bulk references in our DFT code, 3 runs (2 to 4 atoms): 5 to 8 s each on 8 vCPUs (AMD EPYC).", "r²SCAN single points of the bulk references in our DFT code, 4 runs (1 to 8 atoms): 3 to 8 s each on 16 vCPUs (AMD EPYC)."]}